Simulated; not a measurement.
{"formula": "Cs2NaScF6", "space_group": "Fm-3m", "property": "Seebeck coefficient against doping and temperature", "of": {"carriers": "electrons"}, "method": {"name": "Boltzmann equation at a constant relaxation time, on HSE06's bands with spin–orbit coupling, as our own script fitted them to its levels and r²SCAN's", "program": "The DFT code and BoltzTraP2 26.3.1", "known_error": "In our only tests with gaps over 1 eV in r²SCAN, on three oxides and TiCoSb, whose gaps reach 2.2 eV, it fell short of all 14 measured coefficients, typically by a third."}, "notes": ["BoltzTraP2 interpolated the bands from 55 k-points that symmetry leaves distinct, and misses further points near the edges by about 1 meV.", "Each mass is that of one parabolic band with as many electrons and the same conductivity or Seebeck coefficient.", "While one sign of carrier conducts, the coefficient depends on how the relaxation time changes with energy, and not on its length. The second set of values has scattering in proportion to the density of states, which in doped crystals missed measurements by more, nearly always falling short, and sometimes had the wrong sign.", "Doping only moves the Fermi level in the static crystal's bands, which is crude at 10²¹ per cm³. Phonon drag and polarons are left out, and whether the crystal can be so doped or so heated isn't calculated.", "The remaining notes are on the crystal's structure and ground state.", "The gap of a halide in r²SCAN is typically 25 to 35% too narrow, by our tests."], "caution": "Some of these results are doubtful; see the notes after them.", "structure": {"cell": {"a": 8.823}, "sites": [["Cs", "8c", 0.25, 0.25, 0.25], ["Na", "4a", 0, 0, 0], ["Sc", "4b", 0.5, 0.5, 0.5], ["F", "24e", 0.2697, 0, 0]], "relaxed_in": "r²SCAN", "starting_structure": "a calculated one from the Materials Project"}, "values": {"net_doping_per_cm3": [1e+18, 1e+19, 1e+20, 1e+21], "seebeck_coefficient_microvolt_per_K": {"300 K": [-838, -640, -442, -247], "600 K": [-885, -686, -488, -289], "900 K": [-905, -707, -508, -309]}, "seebeck_coefficient_with_scattering_by_density_of_states_microvolt_per_K": {"300 K": [-777, -581, -384, -199], "600 K": [-1074, -889, -695, -506], "900 K": [-1175, -989, -791, -593]}, "conductivity_over_relaxation_time_1e18_per_ohm_m_s": {"300 K": [0.0019, 0.019, 0.19, 1.8], "600 K": [0.001, 0.01, 0.1, 0.99], "900 K": [0.00072, 0.0072, 0.072, 0.7]}, "fermi_level_above_the_conduction_band_bottom_eV": {"300 K": [-0.19, -0.13, -0.08, -0.01], "600 K": [-0.45, -0.33, -0.21, -0.09], "900 K": [-0.72, -0.54, -0.36, -0.18]}, "conductivity_mass_in_electron_masses": {"300 K": [15, 15, 15, 16], "600 K": [27, 27, 27, 28], "900 K": [39, 39, 39, 41]}, "seebeck_mass_in_electron_masses": {"300 K": [14, 14, 14, 14], "600 K": [10, 10, 10, 10], "900 K": [8.0, 8.1, 8.1, 7.9]}, "highest_power_factor_over_relaxation_time_1e10_W_per_m_K2_s": {"300 K": 11, "600 K": 8.3, "900 K": 6.6}, "doping_at_that_power_factor_per_cm3": {"300 K": 1e+21, "600 K": 1e+21, "900 K": 1e+21}, "seebeck_coefficient_at_that_power_factor_microvolt_per_K": {"300 K": -247, "600 K": -289, "900 K": -309}, "gap_of_these_bands_eV": 9.35}, "ground_state": {"method": "r²SCAN", "program": "dft", "energy_above_hull_meV_per_atom": 0, "magnetic_order": "none"}, "notes_on_the_results": {"notes": ["The electrons are so heavy that they may hop rather than move in bands, which the calculation assumes.", "The bands are r²SCAN's, corrected by a fit to HSE06's own levels at 38 k-points. Near the edges the fit misses a point that is left out of it by about 9 meV, on average.", "The bands have a gap of 9.35 eV, against a gap of 7.62 eV in r²SCAN with spin–orbit coupling.", "Within 0.3 eV of their bottom, the conduction bands have minima at Γ (one valley, shared by 2 bands), at Γ (one valley, 0.02 eV higher) and at Γ (one valley, 0.18 eV higher).", "At 600 and 900 K and light doping, the undoped crystal's own electrons and holes shrink the second set's values, which then hang on the gap.", "The highest power factor is sought among the dopings of 10¹⁷ to 10²¹ per cm³ that give the coefficient the carriers' own sign, and leave the Fermi level within 0.5 eV of the gap. At 300, 600 and 900 K it is still rising at one of those limits."]}, "run_times": {"this_property": ["r²SCAN+SOC single point with band energies, 4 runs (10 atoms, 4×4×4 k-mesh): from 7 s (bands at 16 k-points) to 10 s (bands at 26 k-points) on 16 vCPUs (AMD EPYC), summing to 32 s.", "r²SCAN+SOC single point with band energies (10 atoms, 4×4×4 k-mesh, bands at 4 k-points): 12 s on 4 vCPUs (AMD EPYC).", "Gaussian-process model of a hybrid's correction to the bands, 4 runs: 1 to 2 s each on 4 vCPUs (Intel Xeon), summing to 5 s.", "HSE06+SOC single point with band energies, 2 runs (10 atoms, 3×3×3 k-mesh, light settings): 39 s (bands at 20 k-points) and 43 s (bands at 14 k-points) on 16 vCPUs (AMD EPYC).", "BoltzTraP2, band interpolation and Boltzmann transport (10 atoms, 21 bands, 55 irreducible k-points): 9 s on 4 vCPUs (Intel Xeon).", "BoltzTraP2, band interpolation and search for valleys (10 atoms, 21 bands, 55 irreducible k-points): 3 s on 4 vCPUs (Intel Xeon).", "Together these used 32 vCPU-minutes."]}}